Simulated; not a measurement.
{"formula": "KIrP", "space_group": "P4/nmm", "property": "Bader charges", "method": {"name": "r²SCAN+rVV10, with Bader's analysis of the density", "program": "our DFT code", "known_error": "In our tests on over 100 crystals, our DFT code's and VASP's mean charges of an element differed by 0.01 e in the median, and by about 0.3 e at most, in perchlorates, where our DFT code's match a calculation with all the electrons."}, "notes": ["A Bader charge is not an oxidation state: in a salt it's usually smaller, and in an alloy it also counts how the atoms share the space.", "Our own script averages the atoms' charges, and gives any maximum of the density on a bond between two like atoms of a non-metal or metalloid to those atoms.", "Electrons between the atoms, as in an electride, count as an atom's unless the density has a maximum there.", "The values leave out spin–orbit coupling."], "structure": {"origin_choice": 2, "cell": {"a": 3.933, "c": 10.355}, "sites": [["K", "2c", 0.25, 0.25, 0.2948], ["Ir", "2a", 0.75, 0.25, 0], ["P", "2c", 0.25, 0.25, 0.876]], "relaxed_in": "r²SCAN+rVV10", "starting_structure": "a calculated one from the Alexandria database"}, "values": {"mean_charges_e": {"K": 0.61, "Ir": -0.32, "P": -0.23}, "mean_basin_volumes_Å3": {"K": 33.3, "Ir": 19.0, "P": 24.4}, "electrons_outside_the_atoms_per_formula_unit": 0.05}, "ground_state": {"method": "r²SCAN+rVV10", "program": "our DFT code", "energy_above_hull_meV_per_atom": 6, "magnetic_order": "none"}, "notes_on_the_results": {"notes": ["The density has maxima away from the nuclei, whose 0.05 electrons per formula unit belong to no atom.", "The basins leave out 4% of the cell, where the density is under 0.001 electrons per bohr³ or belongs to no atom.", "The remaining notes are on the crystal's structure and ground state.", "The crystal lies 6 meV per atom above another structure of this formula, one from OQMD in space group Cmce."]}, "run_times": {"this_property": ["Our DFT code, r²SCAN+rVV10 single point with Bader charges (6 atoms, 588 k-points): 12 s on 4 vCPUs (AMD EPYC)."]}}